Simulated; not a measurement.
{"formula": "Ba2Pt4AgGe3", "space_group": "P-4m2", "property": "Bader charges", "method": {"name": "r²SCAN, with Bader's analysis of the density", "program": "our DFT code", "known_error": "In our tests on over 100 crystals, our DFT code's and VASP's mean charges of an element differed by 0.01 e in the median, and by about 0.3 e at most, in perchlorates, where our DFT code's match a calculation with all the electrons."}, "notes": ["Sites are numbered by element in the order of the structure's list, and are given only where an element's atoms differ by 0.05 e or more.", "A Bader charge is not an oxidation state: in a salt it's usually smaller, and in an alloy it also counts how the atoms share the space.", "Our own script averages the atoms' charges, and gives any maximum of the density on a bond between two like atoms of a non-metal or metalloid to those atoms.", "Electrons between the atoms, as in an electride, count as an atom's unless the density has a maximum there.", "The values leave out spin–orbit coupling."], "values": {"mean_charges_e": {"Ba": 1.32, "Pt": -0.89, "Ag": 0.0, "Ge": 0.3}, "charges_of_unlike_sites_e": {"Pt1": -0.81, "Pt2": -0.81, "Pt3": -0.96, "Ge1": 0.13, "Ge2": 0.39}, "mean_basin_volumes_Å3": {"Ba": 23.6, "Pt": 24.1, "Ag": 18.4, "Ge": 16.9}}, "structure": {"cell": {"a": 4.54, "c": 10.314}, "sites": [["Ba", "2g", 0, 0.5, 0.2531], ["Pt", "1a", 0, 0, 0], ["Pt", "1b", 0.5, 0.5, 0], ["Pt", "2g", 0, 0.5, 0.6406], ["Ag", "1c", 0.5, 0.5, 0.5], ["Ge", "1d", 0, 0, 0.5], ["Ge", "2g", 0, 0.5, 0.8846]], "relaxed_in": "r²SCAN", "starting_structure": "a calculated one from the Alexandria database"}, "ground_state": {"method": "r²SCAN", "program": "our DFT code", "energy_above_hull_meV_per_atom": 71, "magnetic_order": "none"}, "run_times": {"this_property": ["Our DFT code, r²SCAN single point with Bader charges (10 atoms, 432 k-points): 51 s on 4 vCPUs (AMD EPYC)."]}}